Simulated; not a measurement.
{"formula": "Ca2Ni15Zn2", "space_group": "R-3m", "property": "plasma frequency and Fermi velocity", "method": {"name": "r²SCAN", "program": "The DFT code and BoltzTraP2 26.3.1", "known_error": "In our tests on 28 metals, its plasma frequencies missed the measured ones by 13% in the median and were mostly too high, most of all in the magnets Fe and FeSn, at 1.7 and 2.6 times the measured."}, "notes": ["BoltzTraP2 interpolated the bands from 5253 irreducible k-points. The sums over the Fermi surface are at 300 K, without spin–orbit coupling. The plasma frequency is Drude's, unscreened. All electrons are taken to have one mean free path λ, which isn't calculated. Correlations that make electrons heavier are left out.", "These are the figures of the magnetic order that is given, and can change much with that order.", "The remaining notes are on the crystal's structure and ground state.", "r²SCAN can give a metal moments that are too large, or that the real one lacks, and can choose the wrong order."], "structure": {"cell": {"a": 8.297, "c": 12.019}, "sites": [["Ca", "6c", 0, 0, 0.3479], ["Ni", "9d", 0.5, 0, 0.5], ["Ni", "18f", 0.2934, 0, 0], ["Ni", "18h", 0.1649, 0.8351, 0.1789], ["Zn", "6c", 0, 0, 0.1014]], "relaxed_in": "r²SCAN", "starting_structure": "a calculated one from the Alexandria database"}, "values": {"plasma_frequency_eV": 3.28, "rms_fermi_velocity_1e5_m_per_s": 2.24, "resistivity_times_mean_free_path_1e-16_ohm_m2": 14.5, "lowest_plasma_frequency_eV": 3.13, "highest_plasma_frequency_eV": 3.36, "resistivity_times_mean_free_path_along_best_axis_1e-16_ohm_m2": 13.8, "resistivity_times_mean_free_path_along_worst_axis_1e-16_ohm_m2": 14.8, "spin_polarisation_of_current_percent": 56}, "ground_state": {"method": "r²SCAN", "program": "dft", "energy_above_hull_meV_per_atom": 18, "magnetic_order": "ferromagnetic"}, "notes_on_the_results": {"notes": ["The plasma frequency is 3.36 eV in the ab plane and 3.13 along c, with a root mean square of 3.28.", "The resistivity times λ is 14.8 × 10⁻¹⁶ Ω m² in the ab plane and 13.8 along c, with a harmonic mean of 14.5.", "The mean plasma frequency is 2.90 eV for the majority spin and 1.54 eV for the minority spin, which add in squares. In these sums the two spins have 0.17 and 0.87 states per eV and atom, with root-mean-square velocities of 4.93 and 1.14 × 10⁵ m/s. With one relaxation time, the current's spin polarisation is 56%, in favour of the majority spin."]}, "run_times": {"this_property": ["r²SCAN single point with band energies, 47 runs (19 atoms, 400 k-points, spin-polarised): from 40 s (bands at 160 k-points) to 2.7 min (bands at 250 k-points) on 16 vCPUs, summing to 66 min.", "BoltzTraP2, band interpolation and Boltzmann transport, 5 runs (19 atoms): from 9 s (24 bands, 50 irreducible k-points) to 61 s (26 bands, 2,128 irreducible k-points) on 4 vCPUs (AMD EPYC), summing to 1.9 min.", "BoltzTraP2, band interpolation and Boltzmann transport (19 atoms, 26 bands, 5,253 irreducible k-points): 2.1 min on 32 vCPUs (AMD EPYC).", "Together these used 19 vCPU-hours."]}}